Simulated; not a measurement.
{"title": "The residual resistivity of Al8Mo3 (space group C2/m) with vacancies on sites of Al, 6.1 for each 100 of all its sites, which is 8% of its Al sites", "composition, at.%": {"Al": 71.0, "Mo": 29.0}, "the perfect crystal": "Al8Mo3 (space group C2/m), C2/m (12)", "series": ["The residual resistivity of Al8Mo3 (space group C2/m) with vacancies on sites of Al", "The residual resistivity of Al8Mo3 (space group C2/m) with defects, about 6 for each 100 of all the crystal's sites", "The residual resistivity of aluminides with vacancies on sites of Al, about 6 for each 100 of all the crystal's sites"], "method": "The Kubo–Greenwood formula, summed by our own script on the levels and velocities of plane-wave PAW DFT in VASP 6.6.1, in r²SCAN, PBEsol and LDA, all on structures that PBEsol relaxed at 400 eV on 2×2×2 k-points. Each method has one self-consistent run on each cell, on 8 other inequivalent k-points, at 400 eV, with a Gaussian smearing of 0.1 eV and the PBE PAW datasets Al and Mo. The runs have no spin, and no moments were tried. A periodic cell conducts perfectly by itself, so each one's conductivity, as a mean over directions, was summed with an added scattering rate η of 0.1 to 0.5 eV (a Lorentzian's half width), and fitted to 1/(ρ + aη) + cη. The result is the cells' mean ρ, and the extrapolation is our own. The atoms are at rest, so it leaves out phonons, as well as grain boundaries, surfaces, spin–orbit coupling and localisation beyond the cell.", "structures found by": "Three supercells of different shapes each had 144 Al and 54 Mo sites. In each, 12 random Al atoms were taken out. Each cell was shaken and relaxed on the learned potential PET-MAD, and PBEsol then relaxed its atoms and its cell. The disorder is frozen in, and wasn't annealed. We didn't calculate whether the crystal would hold so much, or would hold it in this form, so a real film may instead have other defects, clusters or a second phase.", "our tests": "We compared about 680 of our results with about 3 defects for each 100 sites, in PBEsol, with the dilute limit by another method and program, which they needn't match exactly. In hosts with ample carriers, about 530 defects with no spin gave a median of 0.99 times that limit, with four fifths between 0.78 and 1.22 times, and all between 0.3 and 2.5. Another 70 weak scatterers, whose limit is under 5 µΩ·cm, gave 0.8 to 2.3 times, and 34 that were run with spin 0.2 to 1.9. In semimetals and other hosts with few carriers, 46 gave 0.1 to 3.3 times. That leaves out the cases that we call unresolved and ten whose guests lay in another place, and no larger amount was compared. The functionals share these errors, so their spread is no bound on them.", "lab check": "This method narrowly passed its lab check on crystals. r²SCAN (or PBEsol, for three with moments) was off by a factor of 1.32 on average, where our limit for passing is 1.35, against the measured residual resistivities of 21 crystals with 2 to 26% of vacancies or solutes. It gave 0.6 to 1.3 times the measured value, but 3.5 times for one nitride whose perfect crystal is unstable. It put in the right order all ten pairs that differ only in amount, and whose measured values differ by over 20%. None had interstitials or exchanged atoms, and none was of NiAl, TiN, Ru, Mo, Rh or Ir.", "doubts": ["Some of these results are doubtful; see the notes after them."], "results": {"r²SCAN": {"the residual resistivity, in µΩ·cm": 1020, "the same from each cell alone, µΩ·cm": [797, 1160, 1090], "the same from η of 0.2 to 0.6 eV, µΩ·cm": 971, "the same for the perfect crystal, which should give zero, µΩ·cm": 695.0, "states at the Fermi level, per eV and atom": 0.28, "the perfect crystal's states there": 0.04}, "PBEsol": {"the residual resistivity, in µΩ·cm": 812, "the same from each cell alone, µΩ·cm": [679, 922, 834], "the same from η of 0.2 to 0.6 eV, µΩ·cm": 777, "the same for the perfect crystal, which should give zero, µΩ·cm": 862.9, "states at the Fermi level, per eV and atom": 0.32, "the perfect crystal's states there": 0.046}, "LDA": {"the residual resistivity, in µΩ·cm": 790, "the same from each cell alone, µΩ·cm": [665, 896, 809], "the same from η of 0.2 to 0.6 eV, µΩ·cm": 757, "the same for the perfect crystal, which should give zero, µΩ·cm": 860.9, "states at the Fermi level, per eV and atom": 0.32, "the perfect crystal's states there": 0.046}}, "the methods' range, as % of their mean": 26, "the resistivity over the number of defects for each 100 of all the sites, µΩ·cm": {"r²SCAN": 170, "PBEsol": 130, "LDA": 130}, "each element's rough share of the states at the Fermi level within the atoms' spheres, in r²SCAN, %": {"Al": 8, "Mo": 92}, "the relaxed cells, in PBEsol": {"density, g/cm³": 5.07, "the perfect crystal's density, g/cm³": 5.13, "swelling over the perfect crystal with as many sites, % by volume (unsure by 0.5 points or more)": -2.4, "the largest principal strain of any cell against the perfect crystal, at equal volumes, % (unsure by up to 2 points)": 2.1, "rms move of the atoms from their sites, Å": 0.17, "shortest and typical distance from an atom of the first element to the nearest of the second, Å": {"Mo–Mo": [2.46, 3.14], "Mo–Al": [2.5, 2.56], "Al–Al": [2.55, 2.64]}}, "the first cell": {"vectors, Å": [[-2.702, -9.0, -9.589], [-13.833, 5.404, 0.002], [1.903, 10.799, -9.589]], "atoms, Å": [["Al", -13.91, 3.57, -10.4], ["Al", -8.06, 3.95, -18.35], ["Al", -10.6, 3.7, -17.35], ["Al", -11.28, 3.6, -11.33], ["Al", -8.54, 3.59, -12.23], ["Al", -12.25, 3.53, -13.97], ["Al", -9.6, 3.66, -14.82], ["Al", -5.38, 9.02, -8.76], ["Al", -8.04, 9.07, -7.91], ["Al", -11.25, -0.03, -11.21], ["Al", -10.69, 9.07, -6.98], ["Al", -8.55, 0.0, -12.12], ["Al", -9.55, 8.95, -4.36], ["Al", -9.67, 0.01, -14.8], ["Al", -9.26, 1.82, -10.41], ["Al", -0.69, 10.78, -8.79], ["Al", -6.09, 1.82, -17.48], ["Al", -6.58, 1.81, -11.25], ["Al", -8.74, 1.88, -16.61], ["Al", -3.86, 1.83, -12.13], ["Al", -7.66, 1.73, -13.96], ["Al", -5.08, 1.73, -14.78], ["Al", -13.94, -3.59, -10.33], ["Al", -5.42, 5.24, -8.56], ["Al", -8.01, 5.36, -7.84], ["Al", -8.49, 5.3, -1.7], ["Al", -10.71, 5.48, -7.04], ["Al", -5.88, 5.24, -2.47], ["Al", -9.57, 5.57, -4.33], ["Al", -6.95, 5.44, -5.25], ["Al", -9.27, -1.91, -10.34], ["Al", -0.8, 7.15, -8.73], ["Al", -3.4, 7.18, -7.87], ["Al", -6.65, -1.83, -11.3], ["Al", -6.1, 7.23, -6.97], ["Al", -3.92, -1.74, -12.21], ["Al", -7.74, -1.7, -13.91], ["Al", -5.01, -1.62, -14.81], ["Al", -4.65, 0.04, -10.36], ["Al", -10.04, 14.12, -8.71], ["Al", 1.25, 8.95, -7.9], ["Al", -1.98, 0.05, -11.29], ["Al", -1.47, 9.03, -7.03], ["Al", -13.18, 5.4, -12.24], ["Al", -3.0, 0.09, -13.98], ["Al", -14.21, 5.36, -14.9], ["Al", -9.22, 12.38, -10.69], ["Al", -5.41, 1.96, -8.55], ["Al", -8.02, 1.87, -7.8], ["Al", -8.48, 1.84, -1.75], ["Al", -10.71, 1.8, -6.88], ["Al", -5.87, 1.98, -2.5], ["Al", -9.67, 1.65, -4.27], ["Al", -6.94, 1.86, -5.28], ["Al", -0.81, 3.68, -8.77], ["Al", -3.4, 3.61, -7.72], ["Al", -3.86, 3.59, -1.76], ["Al", -1.25, 3.59, -2.73], ["Al", -5.07, 3.61, -4.46], ["Al", -9.28, 5.4, -10.45], ["Al", -5.27, -5.4, -8.68], ["Al", -6.01, 5.38, -17.4], ["Al", -6.61, 5.4, -11.3], ["Al", -3.87, 5.3, -12.22], ["Al", -7.62, 5.43, -14.0], ["Al", -5.02, 5.39, -14.76], ["Al", -4.64, -3.61, -10.47], ["Al", -10.03, 11.11, -8.55], ["Al", -12.63, 10.88, -7.87], ["Al", -1.97, -3.66, -11.35], ["Al", -1.5, 5.32, -6.79], ["Al", -13.21, 1.64, -12.09], ["Al", -3.04, -3.57, -13.97], ["Al", -14.2, 1.97, -14.9], ["Al", -9.29, 9.38, -10.58], ["Al", -5.35, -1.86, -8.71], ["Al", -8.03, -1.83, -7.85], ["Al", -6.67, 9.11, -11.31], ["Al", -10.66, -1.95, -7.06], ["Al", -3.96, 9.01, -12.12], ["Al", -7.69, 9.07, -13.9], ["Al", -6.99, -1.82, -5.19], ["Al", -4.63, 10.91, -10.4], ["Al", -0.86, -0.08, -8.59], ["Al", -3.41, -0.07, -7.85], ["Al", -3.88, 0.04, -1.76], ["Al", -6.09, -0.01, -6.94], ["Al", -1.21, -0.01, -2.62], ["Al", -5.06, -0.02, -4.31], ["Al", -2.21, -0.22, -5.4], ["Al", -4.59, -7.18, -10.41], ["Al", -9.97, 7.33, -8.83], ["Al", -12.67, 7.25, -7.93], ["Al", -15.75, -1.71, -11.24], ["Al", -1.47, 1.91, -6.85], ["Al", -13.19, -1.68, -12.01], ["Al", -0.33, 1.76, -4.38], ["Al", -11.55, 7.17, -5.22], ["Al", -4.57, 3.61, -10.39], ["Al", -14.74, -1.48, -8.66], ["Al", -4.11, 3.55, -16.55], ["Al", -13.25, 8.99, -12.27], ["Al", -3.04, 3.44, -13.99], ["Al", -0.42, 3.52, -15.02], ["Al", -4.65, 7.12, -10.41], ["Al", -14.57, 1.47, -8.83], ["Al", -3.15, -3.65, -7.76], ["Al", -2.0, 7.14, -11.4], ["Al", -6.08, -3.61, -6.93], ["Al", -3.12, 7.26, -13.94], ["Al", -2.21, -3.54, -5.25], ["Al", -0.02, 8.83, -10.61], ["Al", -10.04, 3.6, -8.68], ["Al", -12.79, 3.57, -7.84], ["Al", -13.16, 3.51, -1.78], ["Al", -10.48, 3.63, -2.64], ["Al", -14.2, 3.64, -4.37], ["Al", -11.49, 3.77, -5.25], ["Al", -13.96, 7.24, -10.44], ["Al", -9.97, -3.99, -8.76], ["Al", -10.68, 7.05, -17.44], ["Al", -11.27, 7.23, -11.33], ["Al", -13.42, 7.19, -16.76], ["Al", -8.58, 7.27, -12.17], ["Al", -12.3, 7.24, -14.0], ["Al", -9.62, 7.12, -14.86], ["Al", -0.1, 5.47, -10.6], ["Al", -9.98, 0.0, -8.69], ["Al", -12.59, -0.05, -7.84], ["Al", -11.44, 10.91, -11.52], ["Al", -12.42, 10.71, -14.09], ["Al", -11.54, -0.18, -5.23], ["Mo", -11.99, 12.56, -9.65], ["Mo", -15.05, 3.6, -12.96], ["Mo", -6.81, 3.57, -15.79], ["Mo", -11.97, 9.07, -9.65], ["Mo", -12.41, 9.0, -3.5], ["Mo", -4.21, 9.0, -6.31], ["Mo", -7.26, 10.88, -9.54], ["Mo", -10.42, 1.78, -12.87], ["Mo", -2.27, 1.77, -15.91], ["Mo", -11.94, 5.4, -9.59], ["Mo", -12.35, 5.43, -3.3], ["Mo", -4.1, 5.47, -6.02], ["Mo", -7.31, 7.2, -9.58], ["Mo", -10.4, -1.81, -12.85], ["Mo", 0.32, 7.22, -6.22], ["Mo", -2.72, 8.99, -9.62], ["Mo", -5.83, 0.01, -12.84], ["Mo", -11.58, 5.4, -15.74], ["Mo", -11.89, 1.83, -9.53], ["Mo", -12.36, 1.8, -3.63], ["Mo", -4.07, 1.72, -6.04], ["Mo", -7.36, 3.61, -9.61], ["Mo", -7.78, 3.61, -3.52], ["Mo", -13.28, 9.05, -6.24], ["Mo", -7.48, 14.35, -9.67], ["Mo", -10.44, 5.41, -12.96], ["Mo", -2.29, 5.42, -15.64], ["Mo", -2.74, 5.4, -9.55], ["Mo", -3.17, 5.46, -3.54], ["Mo", -8.72, 10.81, -6.22], ["Mo", -11.85, -1.9, -9.54], ["Mo", -10.5, 8.99, -12.96], ["Mo", -4.25, -1.83, -6.23], ["Mo", -7.31, 0.02, -9.53], ["Mo", -7.63, 0.04, -3.36], ["Mo", -13.36, 5.46, -6.27], ["Mo", -2.73, 1.81, -9.5], ["Mo", -3.16, 1.76, -3.62], ["Mo", -8.8, 7.23, -6.32], ["Mo", -7.23, -7.2, -9.57], ["Mo", -5.83, 3.58, -12.89], ["Mo", -11.46, 8.9, -15.89], ["Mo", -7.25, -3.61, -9.56], ["Mo", -5.84, 7.23, -12.87], ["Mo", -13.28, 1.78, -6.03], ["Mo", -2.76, -1.82, -9.67], ["Mo", -3.19, -1.76, -3.42], ["Mo", -8.89, 3.64, -6.16], ["Mo", -0.04, -0.04, -0.09], ["Mo", -1.2, 1.8, -12.94], ["Mo", -6.83, 7.2, -15.8], ["Mo", -2.84, -5.34, -9.7], ["Mo", -1.32, 5.34, -13.22], ["Mo", -8.78, -0.01, -6.22]]}, "notes_on_the_results": {"doubts": ["The perfect crystal should give zero, but gives 700 µΩ·cm in r²SCAN, 860 µΩ·cm in PBEsol and 860 µΩ·cm in LDA, as the fit can take low transitions between a crystal's own bands for scattering. So the method may not resolve this value, which could be much too high.", "The perfect crystal has few or slow carriers, which so few k-points sample poorly, so with few or weak defects the value may be off severalfold."]}, "run_times": ["relaxations with the learned potential PET-MAD, and not DFT, 4 runs (186 to 198 atoms): 48 to 113 s each on 4 vCPUs (AMD EPYC).", "PBEsol relaxation, in VASP, 5 runs (186 to 198 atoms): 949 to 1,821 s each on 32 vCPUs (AMD EPYC, Intel Xeon).", "r²SCAN single point with optical matrix elements, in VASP, 6 runs (186 to 198 atoms): 1,187 to 2,560 s each on 32 vCPUs (AMD EPYC, Intel Xeon).", "PBEsol single point with optical matrix elements, in VASP, 6 runs (186 to 198 atoms): 520 to 1,242 s each on 32 vCPUs (AMD EPYC, Intel Xeon).", "LDA single point with optical matrix elements, in VASP, 6 runs (186 to 198 atoms): 703 to 1,394 s each on 32 vCPUs (AMD EPYC, Intel Xeon)."]}